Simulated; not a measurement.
{"film": "fluorosilicate glass (SiOF) with 7% F", "guest": "Cs", "charge": "+1", "method": "Plane-wave PAW DFT in our DFT code, at Γ, in fixed periodic cells with one added atom of the guest. Many starts were proposed by a learned potential, and r²SCAN found every structure here, with a cutoff of 330 eV, coarse grids and a held total spin. Energies are single points at those structures, with a free spin and the program's search for lower electronic states, in r²SCAN, r²SCAN+rVV10 and PBEsol at 570 eV, and in HSE06 and DD-PBE0 at 510 eV. (The cutoffs are smooth, and the program's warnings quote their upper ends, 10% higher.) Another method may prefer another site, spin or path than r²SCAN's. DD-PBE0 is PBE0 with 1/ε∞ of exact exchange, here 0.48. A full shell with a wide gap was tested for a magnetic state only in r²SCAN. There is no spin–orbit coupling, and no thermal or zero-point term. A cell's highest filled and lowest empty Kohn–Sham levels are given where they lie at the guest, shifted for its images, which can put them outside the gap.", "cells": "The film is modelled by 5 periodic cells, with no surface, which were chosen from 12 for a low energy and a wide gap. Each was built from chosen groups, with no dangling bond, by Wooten, Winer and Weaire's bond switching on our own rough springs, at a chosen 2.1 g/cm³, so its chemistry is assumed, and a deposited film has more defects. The learned potential PET-MAD-S 1.6 then relaxed each, with or without a brief anneal, and kept whichever of 50 or more local disturbances lowered it, and r²SCAN+rVV10 relaxed it to zero stress. This record uses 3 of them.", "check_against_measurements": "This film and charge haven't been checked. In the method's main check, which it missed, singly charged ions' barriers in SiO₂ and As₂Se₃ were about a quarter too low. Six looser comparisons were from 56% too low to 31% too high, and four disputed or doubtful measurements were missed by factors of 2 to 9.", "known_errors": "Cells' barriers scatter by a median 21% of their mean. A missed chain leaves a barrier too high, and a missed site too low. Searched twice as hard from another seed, 11 barriers under 2.8 eV moved by a mean of 7% (37% at worst). Higher ones are usually too high: 11 moved by a mean of 12% (39% at worst), mostly downwards. The RPA, at r²SCAN's structures, differed from 113 full shells' barriers by a mean of 4%, and VASP's r²SCAN from 14 barriers by 1%. In cells four times as large, 9 barriers at charge +1 moved by a mean of 1.4%, and 3 other saddles weren't found again. Real films have rarer and deeper traps, and other defects, than a few small cells do.", "film_alone": {"atoms_in_a_cell": {"Si": 36, "F": 8, "O": 68}, "density_g_per_cm3": 2.2, "r²SCAN_permittivity_at_Γ_as_a_median_of_three_cells": {"static": 3.58, "optical": 2.07}, "gap_at_Γ_eV": {"r²SCAN": 6.57, "r²SCAN+rVV10": 6.45, "PBEsol": 5.86, "HSE06": 7.68, "DD-PBE0": 10.86}}, "definitions": "A cell's barrier is the highest top on the lowest chain of hops found that takes the guest from its lowest site to a site at least 10 Å away, and counts from the lowest site. The search, in r²SCAN, pulled the guest from the low sites in many directions, ran elastic bands between some of them, converged the saddles that mattered, and relaxed to both sides of each. The other methods were run only at the first site and r²SCAN's one or two highest tops, so they can miss their own highest. It's that atom's own barrier, with no field and no other defect. The charge is the whole cell's, and the barrier has no correction for its images. The film's strain energy is that of its atoms as they stand, with the guest taken away, over the untouched film. Its lasting change compares the last site with the first, each emptied and relaxed. Two of the film's atoms count as bonded up to 0.33 Å over their covalent radii's sum, unless both are Si, Ge, B or P and they share two or more N, O or C neighbours. A bond is listed as broken or made only if their distance also changes by over 0.5 Å, and a metal's contacts with metals, Si or Ge aren't listed.", "this_charge's_mean_energy_over_the_stablest_at_mid-gap_eV": {"r²SCAN": 0.0, "HSE06": 0.0}, "mean_barrier_eV": {"r²SCAN": 1.78, "r²SCAN+rVV10": 1.73, "PBEsol": 1.55, "HSE06": 1.86, "DD-PBE0": 1.86}, "methods_spread_percent_of_r²SCAN's": 17, "methods_agree_on_the_cells'_order": true, "rates": {"about": "log₁₀ of the rate a second of such a move, from each method's mean barrier, with an assumed prefactor of 10¹³ a second, no field, and the film and the charge unchanged. An error of 0.2 eV is 1.5 powers of ten at 400 °C.", "100 °C": {"r²SCAN": -11.0, "r²SCAN+rVV10": -10.4, "PBEsol": -7.9, "HSE06": -12.1, "DD-PBE0": -12.1, "r²SCAN's_slowest_and_fastest_cells": [-12.1, -9.8]}, "400 °C": {"r²SCAN": -0.3, "r²SCAN+rVV10": 0.0, "PBEsol": 1.4, "HSE06": -0.9, "DD-PBE0": -0.9, "r²SCAN's_slowest_and_fastest_cells": [-0.9, 0.3]}}, "by_cell": {"cell 1": {"search": "154 pulls and 3 bands met 12 sites and 7 converged saddles, in 4,402 force calls, of which the last 3,615 gained little or nothing.", "barrier_eV": {"r²SCAN": 1.81, "r²SCAN+rVV10": 1.74, "PBEsol": 1.59, "HSE06": 1.93, "DD-PBE0": 1.88}, "r²SCAN": {"lowest_site": {"film's_bonds_changed": "none", "neighbours_Å": "F 2.94, F 3.10, O 3.10, O 3.31, O 3.33, O 3.42, O 3.59, O 3.68", "guest's_Bader_charge_e": 0.95, "cell's_moment_μB": 0, "film's_strain_energy_eV": 0.18, "atoms_within_3.6_Å_of_the_guest_xyz": "F -0.51 2.73 -0.95; F 0.01 0.31 -3.09; O -1.05 -2.86 -0.60; O -2.79 0.17 1.78; O 2.74 1.29 -1.38; O -1.41 -1.95 2.42; O -2.45 -1.38 -2.23"}, "highest_top": {"distance_from_the_lowest_site_Å": 4.8, "film's_bonds_changed_since_then": "none", "neighbours_Å": "F 2.73, O 2.74, F 2.85, O 2.91, O 3.12, O 3.39, O 3.47, O 3.57", "guest's_Bader_charge_e": 0.93, "cell's_moment_μB": 0, "film's_strain_energy_eV": 1.21, "atoms_within_3.6_Å_of_the_guest_xyz": "F 0.89 -1.07 -2.35; O 1.01 1.65 1.95; F 2.03 1.33 -1.49; O -2.80 -0.28 0.75; O -1.69 -2.61 0.27; O -1.65 -0.93 -2.81; Si -2.55 -1.77 1.35; O -1.61 -1.59 2.63; Si -0.35 -1.86 -2.95; F 2.70 -0.26 2.26; Si 2.59 1.31 2.06; O -1.28 1.67 -2.89"}, "hops": [{"top_eV": 1.81, "neighbours_at_the_top_Å": "F 2.73, O 2.74, F 2.85, O 2.91, O 3.12, O 3.39, O 3.47, O 3.57", "next_site_eV": 0.54, "neighbours_there_Å": "O 2.85, O 2.95, O 3.04, O 3.14, O 3.15, O 3.25, O 3.29, O 3.33, O 3.38", "guest_moves_Å": 7.8, "film's_largest_move_Å": 0.2}, {"top_eV": 0.82, "neighbours_at_the_top_Å": "O 2.90, O 2.90, O 3.03, O 3.17, O 3.19, O 3.20, O 3.22, F 3.35, O 3.56", "next_site_eV": 0.4, "neighbours_there_Å": "F 2.96, O 2.99, O 3.26, F 3.26, O 3.28, O 3.33, O 3.37, O 3.38, O 3.44, O 3.50", "guest_moves_Å": 4.1, "film's_largest_move_Å": 0.3}], "film's_bonds_changed_at_the_end": "none", "lasting_change_in_the_film_eV": 0.0}}, "cell 2": {"search": "148 pulls and 1 bands met 14 sites and 4 converged saddles, in 3,973 force calls, until nothing was left to try.", "barrier_eV": {"r²SCAN": 1.69, "r²SCAN+rVV10": 1.66, "PBEsol": 1.46, "HSE06": 1.73, "DD-PBE0": 1.79}, "r²SCAN": {"lowest_site": {"film's_bonds_changed": "none", "neighbours_Å": "F 2.96, O 3.13, F 3.15, O 3.25, O 3.29, O 3.32, O 3.53, O 3.56", "guest's_Bader_charge_e": 0.94, "cell's_moment_μB": 0, "film's_strain_energy_eV": 0.2, "atoms_within_3.6_Å_of_the_guest_xyz": "F 1.95 -1.99 0.98; O -1.68 2.11 1.60; F -0.05 -1.44 2.80; O -1.50 -2.87 -0.10; O -0.55 -2.15 -2.43; O 0.12 3.31 0.13; O -1.82 0.01 -3.03; O -3.53 -0.10 0.42"}, "highest_top": {"distance_from_the_lowest_site_Å": 5.1, "film's_bonds_changed_since_then": "none", "neighbours_Å": "O 2.81, O 2.81, F 2.86, O 2.95, O 3.12", "guest's_Bader_charge_e": 0.92, "cell's_moment_μB": 0, "film's_strain_energy_eV": 1.05, "atoms_within_3.6_Å_of_the_guest_xyz": "O 1.25 -0.93 -2.33; O -0.86 -0.21 2.66; F 2.77 -0.64 -0.32; O -2.14 1.57 1.29; O -1.33 2.66 -0.94; Si -2.35 0.31 2.28; Si 2.69 -0.38 -1.89; O -3.07 -0.90 1.47; Si -2.64 2.33 -0.04; O -0.29 -2.70 2.25"}, "hops": [{"top_eV": 1.69, "neighbours_at_the_top_Å": "O 2.81, O 2.81, F 2.86, O 2.95, O 3.12", "next_site_eV": 0.68, "neighbours_there_Å": "O 2.99, O 3.04, O 3.08, O 3.15, O 3.15, O 3.25, O 3.40, O 3.49, O 3.63", "guest_moves_Å": 8.6, "film's_largest_move_Å": 0.2, "lesser_sites_passed": 1}, {"top_eV": 1.42, "neighbours_at_the_top_Å": "O 2.79, O 2.88, O 2.90, O 2.93, O 3.15, O 3.16, O 3.20, O 3.46", "next_site_eV": 0.0, "neighbours_there_Å": "F 2.96, O 3.13, F 3.15, O 3.25, O 3.29, O 3.32, O 3.53, O 3.56", "guest_moves_Å": 6.5, "film's_largest_move_Å": 0.2, "lesser_sites_passed": 1}], "film's_bonds_changed_at_the_end": "none", "lasting_change_in_the_film_eV": 0.0}}, "cell 3": {"search": "185 pulls and 6 bands met 23 sites and 10 converged saddles, in 6,667 force calls, of which the last 3,719 gained little or nothing.", "barrier_eV": {"r²SCAN": 1.86, "r²SCAN+rVV10": 1.79, "PBEsol": 1.61, "HSE06": 1.93, "DD-PBE0": 1.92}, "r²SCAN": {"lowest_site": {"film's_bonds_changed": "none", "neighbours_Å": "O 3.18, O 3.25, O 3.25, F 3.28, F 3.32, O 3.37, O 3.65, O 3.67", "guest's_Bader_charge_e": 0.95, "cell's_moment_μB": 0, "film's_strain_energy_eV": 0.19, "atoms_within_3.6_Å_of_the_guest_xyz": "O -2.27 -1.51 1.64; O 1.97 -1.97 -1.67; O 1.88 2.49 0.92; F -0.10 -2.78 1.73; F -1.45 2.32 -1.87; O 0.07 -1.12 -3.18"}, "highest_top": {"distance_from_the_lowest_site_Å": 7.9, "film's_bonds_changed_since_then": "none", "neighbours_Å": "F 2.68, F 2.75, O 2.83, O 2.89, O 2.95, O 3.04, O 3.13, O 3.61", "guest's_Bader_charge_e": 0.91, "cell's_moment_μB": 0, "film's_strain_energy_eV": 1.14, "atoms_within_3.6_Å_of_the_guest_xyz": "F -1.53 -0.40 -2.17; F -0.67 -0.95 2.49; O 2.20 0.79 1.60; O 2.72 -0.91 -0.39; O -2.04 1.88 -1.00; O 0.88 -2.74 -1.00; O 0.32 2.58 1.75; Si -2.70 0.55 -1.64; Si 3.38 0.02 0.79; Si 1.44 1.78 2.61; O -3.51 -0.25 -0.52; Si 2.47 -2.39 -1.06"}, "hops": [{"top_eV": 1.79, "neighbours_at_the_top_Å": "O 2.78, O 2.84, O 2.87, O 2.94, O 2.95, O 2.99, F 3.17, O 3.27", "next_site_eV": 1.38, "neighbours_there_Å": "F 2.71, O 2.85, O 2.92, O 3.02, O 3.12, O 3.14, O 3.17, O 3.26, O 3.46, O 3.50", "guest_moves_Å": 6.0, "film's_largest_move_Å": 1.1, "lesser_sites_passed": 1}, {"top_eV": 1.86, "top_is": "a site with next to no barrier beside it", "neighbours_at_the_top_Å": "F 2.68, F 2.75, O 2.83, O 2.89, O 2.95, O 3.04, O 3.13, O 3.61", "next_site_eV": 0.2, "neighbours_there_Å": "F 2.94, F 3.04, O 3.05, O 3.15, O 3.23, O 3.30, O 3.50", "guest_moves_Å": 5.6, "film's_largest_move_Å": 1.0, "lesser_sites_passed": 2}], "film's_bonds_changed_at_the_end": "none", "lasting_change_in_the_film_eV": 0.0}}}, "run_times": ["further relaxations at one charge, in r²SCAN at the searches' cutoff, in our DFT code, 3 runs (113 atoms): 1,154 to 1,623 s each on 8 vCPUs (AMD EPYC 9755, Intel Xeon).", "a stretch of the search for hops, in r²SCAN at the searches' cutoff, in our DFT code, 6 runs (113 atoms): 363 to 7,403 s each on 16 vCPUs (AMD EPYC, AMD EPYC 9755, Intel Xeon, Intel Xeon 6975P-C).", "single points in r²SCAN, with the search for lower states, in our DFT code, 6 runs (112 to 113 atoms): 96 to 396 s each on 8 vCPUs (AMD EPYC, Intel Xeon).", "single points in r²SCAN, then r²SCAN+rVV10, then PBEsol, with the search for lower states, in our DFT code, 7 runs (113 atoms): 57 to 194 s each on 8 vCPUs (AMD EPYC, Intel Xeon).", "single points in HSE06, then DD-PBE0, with the search for lower states, in our DFT code, 7 runs (113 atoms): 16 to 20 s each on one H100.", "relaxations of the film with the guest taken out, in r²SCAN at the searches' cutoff, in our DFT code, 3 runs (112 atoms): 137 to 353 s each on 4 vCPUs (AMD EPYC, Intel Xeon)."]}